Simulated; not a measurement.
{"formula": "CuZnGe2O6", "space_group": "C2/c", "property": "relaxed structure and formation energy", "method": {"name": "r²SCAN+U (U = 3 eV on Cu)", "program": "dft", "known_error": "On oxides, oxysalts and halides of mono- and divalent Cu in our tests, each left out of the fit of its elements' energies, it missed measured formation enthalpies by 0.02 eV per atom on average. Its competing phases and elements may have used any of our builds. Put on one zero, their energies agreed within 0.13 meV per atom in nine of ten, but about one magnetic run in fifty ended in another state."}, "notes": ["The hull is built from a list of measured and predicted phases of these elements, in the same method. Most of those were relaxed by a learned potential and then loosely by DFT, which in a few left the potential's cell as it was.", "The energies of the metals with a U, and of O₂, F₂ and Cl₂, each have a shift that is fitted to measured formation enthalpies.", "A label such as O1 counts that element's sites, in the structure's order.", "In our tests on ten oxides and oxychlorides of divalent Cu, the gap in r²SCAN with a U missed measured ones by 0.4 eV on average, and was from 1.0 too narrow to 0.4 too wide.", "r²SCAN+U can choose the wrong magnetic order, or give one to a crystal that really has none."], "caution": "Some of these results are doubtful; see the notes after them.", "values": {"formation_energy_eV_per_atom": -1.622, "energy_above_hull_meV_per_atom": 47, "band_gap_eV": 2.19, "gap_is_direct": false, "least_direct_gap_eV": 2.24, "density_g_per_cm3": 5.43, "volume_Å3_per_atom": 11.31, "magnetic_order": "antiferromagnetic", "kind_of_order_is_decided_in_this_method": true, "net_moment_μB_per_formula_unit": 0.0, "dimensions_of_bonding": 3, "is_polar": false, "nearest_neighbours_Å": {"Ge–O": 1.72, "Zn–O": 1.93, "Cu–O": 1.94}, "neighbours": {"Cu": "6 O (2 at 1.94, 2 at 2.14 and 2 at 2.26 Å) [CuO₆ octahedron, uneven bonds, angles 79 to 96°]", "Zn": "6 O (2 at 1.93, 2 at 2.13 and 2 at 2.47 Å) [ZnO₆ octahedron, uneven bonds, angles 85 to 97°]", "Ge": "4 O at 1.72 to 1.79 Å [GeO₄ tetrahedron, angles 105 to 117°]", "O1": "1 Ge at 1.76 Å, 2 Cu at 1.94 and 2.26 Å and 1 Zn at 2.13 Å", "O2": "1 Ge at 1.72 Å, 1 Zn at 1.93 Å and 1 Cu at 2.14 Å", "O3": "2 Ge at 1.78 and 1.79 Å (120° apart) and 1 Zn at 2.47 Å"}, "shortest_distances_of_other_pairs_Å": {"Cu–Zn": 3.0, "Ge–Ge": 3.09, "Cu–Cu": 3.12, "Zn–Ge": 3.23, "Cu–Ge": 3.25}, "lowest_mixture_of_other_formulas": [{"formula": "GeO2", "space_group": "P4_2/mnm", "share_of_atoms": 0.45, "formation_energy_eV_per_atom": -1.917, "structure_is_from": "the Materials Project"}, {"formula": "Zn2GeO4", "space_group": "P4_122", "share_of_atoms": 0.35, "formation_energy_eV_per_atom": -1.838, "structure_is_from": "Alexandria"}, {"formula": "CuO", "space_group": "C2/c", "share_of_atoms": 0.2, "formation_energy_eV_per_atom": -0.813, "structure_is_from": "the Materials Project"}], "energy_above_that_mixture_meV_per_atom": 47}, "structure": {"cell": {"a": 9.838, "b": 9.288, "c": 5.144, "beta": 105.68}, "sites": [["Cu", "4e", 0, 0.0953, 0.25], ["Zn", "4e", 0, 0.7395, 0.25], ["Ge", "8f", 0.2009, 0.408, 0.2847], ["O", "8f", 0.1135, 0.0922, 0.6214], ["O", "8f", 0.1192, 0.2585, 0.1156], ["O", "8f", 0.1438, 0.4362, 0.5809]], "relaxed_in": "r²SCAN+U (U = 3 eV on Cu)", "before_relaxation": {"source": "a calculated one from the Alexandria database", "space_group": "C2/c", "cell": {"a": 10.247, "b": 9.596, "c": 5.429, "beta": 111.36}, "sites": [["Cu", "4e", 0, 0.1044, 0.25], ["Zn", "4e", 0, 0.7669, 0.25], ["Ge", "8f", 0.1986, 0.4113, 0.2523], ["O", "8f", 0.1137, 0.0881, 0.6236], ["O", "8f", 0.1216, 0.2525, 0.1158], ["O", "8f", 0.1402, 0.4515, 0.515]]}}, "notes_on_the_results": {"notes": ["DFT reaches this structure both by itself and after a learned potential has taken the relaxation's first steps. No distortion of lower symmetry was looked for, except any that an order of spins or orbitals brings, so the crystal may be unstable against one.", "Through its 6 O, Cu shares edges with 2 Cu and 3 Zn, and corners with 6 Ge. Through its 6 O, Zn shares edges with 3 Cu, and corners with 8 Ge. Through its 4 O, Ge shares corners with 3 Cu, 4 Zn and 2 Ge (Ge–O–Ge 120°).", "The formation energy is relative to Cu's fitted energy, hcp Zn, diamond Ge and O₂'s fitted energy.", "The Zn₂GeO₄ in the mixture lies 8 meV per atom below a measured form, which is in space group R-3 (COD 9014631).", "Another structure of this formula, one from the Materials Project in space group P2_1/c, lies 4 meV per atom above the crystal, which counts as a tie, and its volume is about 3% larger.", "Occupations of the d shells' natural orbitals, out of 1 for each spin, with U = 3 eV on Cu: Cu, majority 1.00 × 3, 0.99 × 2 and minority 1.00 × 3, 0.99, 0.27.", "The electrons with a U may settle in several states, and this is the lowest that a search found in this cell.", "The band gap is indirect, from the zone-boundary point k = (1, 0, 0) to the zone-boundary point k = (0, 0, 0.5). The least direct gap lies at the zone-boundary point k = (0, 0, 0.5). Here k is in the reciprocal axes of the conventional cell."]}, "run_times": {"relaxation_and_ground_state": ["The learned potential PET-MAD, first guess at the structure, which DFT may not use (20 atoms): 12 s on 4 vCPUs (AMD EPYC).", "r²SCAN+U single point, 12 runs (20 atoms): from 10 s (45 k-points, light settings) to 27 s (45 k-points, spin-polarised, light settings) on 4 vCPUs (AMD EPYC), summing to 4.1 min.", "r²SCAN+U single point, 16 runs (spin-polarised): from 13 s (40 atoms, 24 k-points, light settings) to 35 s (40 atoms, 72 k-points, light settings) on 16 vCPUs (AMD EPYC), summing to 5.0 min.", "r²SCAN+U search for the lowest filling of the orbitals, 3 runs (20 atoms, 12 k-points, spin-polarised, light settings): 19 to 55 s each on 4 vCPUs (AMD EPYC), summing to 2.0 min.", "r²SCAN+U relaxation, 5 runs (20 atoms, spin-polarised): from 10 s (30 k-points, 2 steps) to 32 s (40 k-points, 10 steps) on 16 vCPUs (AMD EPYC), summing to 87 s.", "r²SCAN+U single point with band energies, 2 runs (20 atoms, 168 k-points, spin-polarised): 32 s (bands at 38 k-points) and 56 s (bands at 106 k-points) on 16 vCPUs (AMD EPYC).", "Together these used 2.5 vCPU-hours."]}}